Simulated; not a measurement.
{"material": "amorphous SiO₂/largely crystalline HfO₂ with an oxide layer of 50% Ba and 50% Mg", "family": "dipole layers between amorphous silica and largely crystalline hafnia", "design": {"dopant": "Ba", "codopant": "Mg", "share": 50}, "added_cations_1e14_per_cm2": {"Ba": 3.63, "Mg": 3.63}, "method": "Learned potentials made this structure. NEP89 quenched the two films, and PET-MAD relaxed them, and then, with every mass set to 25 u, melted the middle of the stack at 5000 K, held it at 3200 K for 4.5 ps, cooled it to 1400 K in 9 ps and then to 100 K, and relaxed it. r²SCAN at 500 eV (PAW, Γ point, dipole correction) then relaxed it for up to 12 steps, towards 0.12 eV/Å. Atoms tagged 0 stayed where the potentials put them, and those tagged 2 moved as one body. The undoped stacks' and crystalline oxides' values were calculated beforehand in the DFT code, with the same PAW files. A threshold shift is the vacuum step of a blank, which is the same stack with a layer of HfO₂, less this stack's.", "check_against_measurements": "This method missed its check: for six elements, differences between mean shifts were 0.32 V off, where 0.25 was allowed and predicting no change gives 0.44. That supports a large change's direction, and not its size. The other quantities are unchecked. No measured shift was compared for Ba.", "limits": "There is no silicon channel, gate metal or fixed charge, and the layer was put at the interface by hand. The potentials have no explicit long-range electrostatics. PET-MAD's energies favour large dipoles more than r²SCAN's do, so it probably exaggerates differences between layers. The slab's free faces can set its gap. The melt's height is fixed by an assumed volume for each oxide, which the added thickness mostly repeats.", "note": "This is one small glass. Its step scatters from glass to glass by 0.6 to 1.2 V, depending on the layer, so only the mean of many is a prediction. A state's shares are as the DFT code divides it among the atoms, and another division would give other shares.", "zero_of_the_shifts": "The blank only adds HfO₂ to HfO₂, which should shift nothing, yet its vacuum step lies 0.26 ± 0.05 V from that of the stack with no layer, for an unknown cause. So the zero of these shifts is unsure by about that much, and those from the blank were mostly more negative than the measured ones.", "threshold_shift_of_all_cells_V": {"mean": -0.983, "standard_error": 0.074, "cells": 128, "mean_from_the_stack_with_no_layer": -0.718}, "r2SCAN": {"vacuum_step_hafnia_less_silica_eV": -0.73, "slab_gap_eV": 3.975, "highest_filled_state_shares": {"O": 0.89, "Si": 0.0, "Hf": 0.01, "Ba": 0.08, "Mg": 0.02}, "lowest_empty_state_shares": {"O": 0.4, "Si": 0.0, "Hf": 0.6, "Ba": 0.0, "Mg": 0.0}, "threshold_shift_V": -0.764, "largest_force_left_eV_per_angstrom": 0.112, "dopants": {"Ba": {"effective_coordination_number": 4.61, "oxygen_bond_angstrom": 2.693, "share_of_its_oxygens_on_Si": 0.28, "share_of_its_oxygens_on_Hf": 0.67}, "Mg": {"effective_coordination_number": 4.43, "oxygen_bond_angstrom": 2.032, "share_of_its_oxygens_on_Si": 0.31, "share_of_its_oxygens_on_Hf": 0.69}}, "Si_O_Si_bridges": 45, "oxygens_on_one_Si": 6, "O_O_bonds": 0}, "HSE06_on_that_structure": {"vacuum_step_hafnia_less_silica_eV": -0.851, "slab_gap_eV": 4.987}, "structure_from_the_learned_potentials": {"cell_angstrom": [10.5, 10.5, 29.0], "elements": "O Si Si O O Si Si O O Si O O Si O O O O O Si O O O O O O O O O Si O O Si O O O Si Si O O O Si O O O Si O O Si O O Si Si Si O Si O O O O Si O O Si Si Si O Si Si O O O O Hf Hf O Hf Hf O O O Hf Hf O O O O O O O O O O Hf O O O Hf Hf Hf O O O O O O Hf O Hf O O O O O O O O O Hf Hf Hf O O O Hf O O O Hf O O Hf Hf Hf O O Hf O O Hf O O Hf O Hf O Ba O Mg O Mg O O O O Mg Mg Ba Ba Ba O", "tags": "1000101111101001001100001010101011101111000010000101110001101010001001101211121122121222121222211212211122211212112222212111111212112122221111221111111111111111", "positions_angstrom": [[0.303, 10.345, 10.237], [2.773, 7.508, 6.146], [5.548, 6.995, 6.95], [3.584, 1.217, 7.891], [2.331, 2.441, 9.874], [3.217, 6.475, 8.656], [0.316, 6.251, 10.198], [2.381, 3.226, 12.282], [3.506, 10.405, 9.984], [3.885, 9.982, 11.505], [8.264, 2.498, 9.285], [2.497, 7.604, 7.745], [1.322, 2.426, 13.239], [8.548, 8.969, 5.988], [0.393, 4.509, 6.724], [0.03, 9.193, 12.589], [6.854, 7.806, 7.462], [10.115, 5.268, 9.087], [3.554, 1.426, 9.445], [2.417, 10.317, 12.195], [9.142, 8.653, 8.558], [6.147, 5.694, 6.188], [2.276, 0.732, 5.758], [8.913, 0.657, 7.525], [1.417, 5.074, 10.702], [10.33, 0.14, 5.38], [0.38, 1.326, 12.422], [8.212, 4.478, 7.431], [0.816, 10.379, 11.808], [4.796, 1.503, 5.608], [8.951, 3.821, 11.556], [2.027, 4.667, 6.678], [3.132, 6.886, 10.208], [7.53, 9.66, 12.347], [4.96, 2.135, 9.852], [0.05, 9.358, 8.978], [5.255, 3.71, 9.619], [5.238, 0.308, 11.824], [4.211, 8.441, 11.861], [1.851, 7.403, 12.504], [6.69, 4.342, 6.889], [7.545, 0.778, 5.264], [4.416, 7.71, 5.993], [2.776, 3.269, 6.268], [6.872, 0.277, 11.463], [5.593, 3.934, 8.031], [2.401, 5.958, 5.71], [9.656, 5.201, 7.54], [9.346, 6.672, 6.929], [7.393, 1.878, 11.786], [8.824, 0.057, 5.993], [2.465, 3.835, 10.763], [0.262, 7.565, 12.743], [0.632, 7.78, 9.618], [1.202, 10.078, 6.086], [2.55, 5.073, 8.166], [4.798, 6.534, 8.31], [10.026, 6.634, 11.6], [3.952, 4.4, 10.304], [6.364, 1.635, 6.021], [6.555, 4.119, 10.5], [6.475, 1.238, 7.604], [7.837, 3.117, 10.718], [3.366, 1.736, 6.375], [7.773, 1.135, 8.587], [0.888, 9.844, 7.676], [3.287, 7.07, 11.821], [8.456, 7.984, 7.254], [6.737, 3.186, 5.776], [3.997, 5.964, 12.718], [7.286, 0.188, 9.842], [1.851, 8.677, 5.492], [4.824, 1.515, 19.662], [4.648, 2.215, 23.31], [10.378, 8.556, 16.645], [8.074, 1.409, 19.781], [1.264, 6.855, 19.954], [2.896, 1.067, 23.734], [5.344, 6.026, 15.274], [1.203, 5.984, 17.999], [2.894, 10.133, 22.206], [6.4, 10.131, 22.205], [0.869, 0.258, 18.051], [4.647, 3.468, 21.728], [5.148, 8.261, 18.533], [6.399, 8.758, 23.675], [9.898, 8.758, 23.686], [8.158, 8.72, 21.723], [0.163, 3.476, 13.746], [2.895, 6.32, 23.735], [6.403, 6.054, 20.155], [4.647, 0.744, 21.919], [9.895, 4.878, 22.211], [8.147, 5.996, 21.915], [6.398, 1.066, 23.733], [2.785, 7.969, 19.738], [8.25, 6.641, 19.609], [4.647, 7.466, 23.307], [3.024, 4.445, 18.14], [1.139, 8.72, 21.723], [8.15, 3.47, 21.726], [10.116, 7.88, 19.554], [4.427, 5.909, 18.01], [6.415, 0.036, 20.113], [1.146, 0.747, 21.918], [2.894, 4.879, 22.213], [4.646, 5.993, 21.92], [1.02, 1.448, 19.588], [6.616, 2.585, 19.424], [6.399, 3.508, 23.681], [4.95, 0.599, 17.916], [8.149, 0.747, 21.915], [2.883, 0.848, 20.071], [8.204, 0.324, 18.03], [1.146, 3.469, 21.731], [2.893, 8.759, 23.675], [6.397, 6.318, 23.734], [8.149, 2.214, 23.308], [6.397, 4.88, 22.21], [8.704, 2.885, 13.454], [4.648, 8.718, 21.723], [4.239, 3.117, 18.715], [2.862, 5.362, 20.125], [6.391, 9.641, 17.952], [8.345, 5.348, 18.128], [7.922, 8.28, 18.49], [9.616, 2.588, 19.249], [8.149, 7.466, 23.306], [3.27, 4.057, 16.209], [9.893, 3.506, 23.684], [9.745, 9.436, 18.336], [1.204, 7.087, 16.208], [1.144, 7.467, 23.307], [1.423, 3.158, 18.478], [9.894, 6.314, 23.735], [9.897, 10.128, 22.208], [9.897, 1.063, 23.736], [1.145, 5.994, 21.919], [4.518, 6.882, 19.761], [8.114, 4.554, 14.237], [9.992, 5.374, 20.131], [10.105, 4.299, 18.295], [2.897, 3.509, 23.686], [1.146, 2.213, 23.313], [1.978, 1.924, 14.604], [6.557, 6.406, 13.16], [1.566, 5.581, 14.954], [1.452, 3.606, 15.609], [6.133, 9.01, 16.128], [4.854, 7.422, 16.594], [8.229, 1.54, 14.688], [10.164, 7.163, 14.19], [10.22, 4.216, 16.35], [9.901, 0.112, 20.15], [9.999, 5.192, 14.603], [3.568, 5.451, 14.668], [6.313, 4.129, 16.895], [8.362, 9.638, 14.75], [2.904, 0.128, 16.418], [2.907, 7.942, 16.139]]}, "structure_after_r2SCAN": {"cell_angstrom": [10.5, 10.5, 29.0], "elements": "O Si Si O O Si Si O O Si O O Si O O O O O Si O O O O O O O O O Si O O Si O O O Si Si O O O Si O O O Si O O Si O O Si Si Si O Si O O O O Si O O Si Si Si O Si Si O O O O Hf Hf O Hf Hf O O O Hf Hf O O O O O O O O O O Hf O O O Hf Hf Hf O O O O O O Hf O Hf O O O O O O O O O Hf Hf Hf O O O Hf O O O Hf O O Hf Hf Hf O O Hf O O Hf O O Hf O Hf O Ba O Mg O Mg O O O O Mg Mg Ba Ba Ba O", "tags": "1000101111101001001100001010101011101111000010000101110001101010001001101211121122121222121222211212211122211212112222212111111212112122221111221111111111111111", "positions_angstrom": [[0.374, 10.4, 10.194], [2.773, 7.508, 6.146], [5.548, 6.995, 6.95], [3.584, 1.217, 7.891], [2.357, 2.493, 9.828], [3.217, 6.475, 8.656], [0.334, 6.263, 10.19], [2.524, 3.279, 12.22], [3.587, 10.455, 9.971], [3.982, 10.058, 11.488], [8.275, 2.506, 9.259], [2.497, 7.604, 7.745], [1.474, 2.554, 13.231], [8.548, 8.969, 5.988], [0.393, 4.509, 6.724], [0.143, 9.282, 12.501], [6.854, 7.806, 7.462], [10.115, 5.268, 9.087], [3.583, 1.473, 9.435], [2.52, 10.401, 12.171], [9.142, 8.653, 8.558], [6.147, 5.694, 6.188], [2.276, 0.732, 5.758], [8.913, 0.657, 7.525], [1.451, 5.109, 10.67], [10.33, 0.14, 5.38], [0.523, 1.417, 12.442], [8.212, 4.478, 7.431], [0.929, 10.488, 11.756], [4.796, 1.503, 5.608], [8.989, 3.916, 11.47], [2.027, 4.667, 6.678], [3.154, 6.938, 10.185], [7.622, 9.701, 12.328], [4.982, 2.176, 9.858], [0.05, 9.358, 8.978], [5.284, 3.745, 9.621], [5.319, 0.387, 11.851], [4.336, 8.521, 11.784], [1.99, 7.509, 12.443], [6.69, 4.342, 6.889], [7.545, 0.778, 5.264], [4.416, 7.71, 5.993], [2.776, 3.269, 6.268], [6.943, 0.332, 11.471], [5.593, 3.934, 8.031], [2.401, 5.958, 5.71], [9.656, 5.201, 7.54], [9.346, 6.672, 6.929], [7.474, 1.918, 11.755], [8.824, 0.057, 5.993], [2.514, 3.885, 10.716], [0.411, 7.668, 12.698], [0.632, 7.794, 9.599], [1.202, 10.078, 6.086], [2.55, 5.073, 8.166], [4.798, 6.534, 8.31], [10.116, 6.693, 11.625], [3.982, 4.47, 10.247], [6.364, 1.635, 6.021], [6.592, 4.149, 10.476], [6.475, 1.238, 7.604], [7.872, 3.145, 10.691], [3.366, 1.736, 6.375], [7.773, 1.135, 8.587], [0.888, 9.844, 7.676], [3.425, 7.148, 11.774], [8.456, 7.984, 7.254], [6.737, 3.186, 5.776], [4.221, 6.083, 12.628], [7.305, 0.192, 9.84], [1.851, 8.677, 5.492], [5.468, 2.011, 19.451], [5.302, 2.802, 23.114], [11.017, 9.088, 16.405], [8.71, 1.887, 19.569], [1.901, 7.388, 19.746], [3.551, 1.653, 23.538], [5.817, 6.468, 15.053], [1.779, 6.436, 17.799], [3.549, 10.719, 22.01], [7.055, 10.717, 22.009], [1.509, 0.796, 17.849], [5.302, 4.054, 21.532], [5.779, 8.757, 18.342], [7.054, 9.345, 23.479], [10.552, 9.344, 23.49], [8.813, 9.306, 21.527], [0.354, 3.665, 13.652], [3.55, 6.906, 23.539], [7.056, 6.602, 19.956], [5.302, 1.33, 21.723], [10.55, 5.464, 22.015], [8.802, 6.582, 21.719], [7.053, 1.652, 23.537], [3.423, 8.483, 19.487], [8.899, 7.185, 19.393], [5.302, 8.052, 23.111], [3.647, 4.924, 17.96], [1.794, 9.306, 21.527], [8.804, 4.056, 21.53], [10.77, 8.422, 19.315], [5.062, 6.38, 17.807], [7.057, 0.547, 19.907], [1.801, 1.333, 21.722], [3.549, 5.465, 22.017], [5.301, 6.579, 21.724], [1.666, 1.943, 19.416], [7.274, 3.079, 19.178], [7.054, 4.094, 23.485], [5.554, 1.086, 17.715], [8.804, 1.333, 21.718], [3.533, 1.33, 19.896], [8.834, 0.829, 17.807], [1.801, 4.055, 21.535], [3.548, 9.345, 23.478], [7.052, 6.904, 23.537], [8.804, 2.8, 23.112], [7.052, 5.466, 22.014], [8.884, 3.185, 13.422], [5.303, 9.304, 21.527], [4.874, 3.617, 18.532], [3.499, 5.895, 19.92], [6.994, 10.135, 17.735], [8.996, 5.883, 17.936], [8.566, 8.797, 18.231], [10.275, 3.097, 19.198], [8.804, 8.052, 23.11], [3.777, 4.437, 16.043], [10.548, 4.092, 23.488], [10.388, 9.97, 18.102], [1.683, 7.475, 16.006], [1.798, 8.053, 23.111], [2.054, 3.665, 18.353], [10.549, 6.9, 23.539], [10.552, 10.714, 22.012], [10.552, 1.649, 23.54], [1.8, 6.581, 21.723], [5.154, 7.37, 19.552], [8.407, 4.86, 14.246], [10.625, 5.937, 19.952], [10.717, 4.768, 18.193], [3.552, 4.095, 23.49], [1.801, 2.799, 23.117], [2.202, 2.138, 14.585], [6.876, 6.794, 12.92], [1.936, 5.878, 14.849], [1.95, 3.908, 15.547], [6.63, 9.47, 15.933], [5.423, 7.855, 16.388], [8.358, 1.839, 14.614], [10.38, 7.358, 14.182], [10.691, 4.431, 16.283], [10.545, 0.609, 19.939], [10.335, 5.408, 14.613], [4.001, 5.838, 14.604], [6.944, 4.573, 16.691], [8.801, 9.944, 14.631], [3.507, 0.412, 16.251], [3.428, 8.226, 15.879]]}, "run_times": ["melt and quench of 2 cells with the learned potential PET-MAD, 64 runs (160 atoms): 2,010 to 4,848 s each on 4 vCPUs (AMD EPYC, Intel Xeon).", "r²SCAN relaxation, 128 runs (160 atoms): 110 to 1,041 s each on 16 vCPUs (AMD EPYC, Intel Xeon).", "HSE06 single point, 4 runs (160 atoms): 398 to 559 s each on 16 vCPUs (AMD EPYC)."]}